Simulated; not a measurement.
{"formula": "BiCdInCl6", "space_group": "P-31c", "property": "band gap", "method": {"name": "HSE06, without phonons or spin–orbit coupling, but for the values that name the coupling", "program": "dft", "known_error": "In our tests on 56 compounds of Tl, Pb or Bi, HSE06 without spin–orbit coupling missed the measured gap by 0.5 eV on average, and was usually too wide."}, "notes": ["HSE06's band edges were sought on its k-mesh, at points where the ground state's bands lie at or near their edges, and where its own levels pointed to a narrower gap. So a place that symmetry doesn't fix is usually taken from those bands, and is only rough.", "The change that spin–orbit coupling makes to the gap is from HSE06 made self-consistent with it.", "In our tests on 16 gaps under 4 eV, HSE06 with the coupling was 0.2 eV narrower than measured on average, and it can be 1 eV narrower in an ionic crystal.", "Coordinates of k are in the reciprocal axes of the conventional cell."], "structure": {"cell": {"a": 6.943, "c": 13.209}, "sites": [["Bi", "2c", "1/3", "2/3", 0.25], ["Cd", "2d", "2/3", "1/3", 0.25], ["In", "2b", 0, 0, 0], ["Cl", "12i", 0.0096, 0.3757, 0.6337]], "relaxed_in": "r²SCAN+rVV10", "starting_structure": "a calculated one from the Alexandria database"}, "values": {"band_gap_eV": 3.54, "gap_type": "indirect", "valence_top_at": "near k = (0.33, 0.33, 0.34)", "conduction_bottom_at": "Γ", "least_direct_gap_eV": 3.67, "least_direct_gap_at": "Γ", "band_gap_with_spin_orbit_eV": 2.49, "least_direct_gap_with_spin_orbit_eV": 2.56}, "ground_state": {"method": "r²SCAN+rVV10", "program": "dft", "energy_above_hull_meV_per_atom": 82, "band_gap_eV": 3.04, "band_gap_with_spin_orbit_eV": 2.02, "magnetic_order": "none"}, "run_times": {"this_property": ["HSE06 single point with band energies, 2 runs (18 atoms, 12 k-points): 18 s (bands at 1 k-point) and 69 s (bands at 5 k-points) on 16 vCPUs (Intel Xeon).", "HSE06+SOC single point with band energies (18 atoms, 12 k-points, bands at 1 k-point): 2.4 min on 32 vCPUs (Intel Xeon).", "Together these used 1.7 vCPU-hours."]}}